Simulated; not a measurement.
{"series": "Loss of OiPr from Ga(OiPr)ₙ(NMe2)₃₋ₙ as a radical, in the gas", "what_changes": "the number of OiPr ligands, n", "about": "These values are gathered from the members' own records, and the series may have further members that aren't given here. A pair of members is compared in the methods that have both. The methods disagree on it if two put it in opposite orders, each by more than any stated margin, and it's otherwise too close to tell if one is within that margin. Signs are counted likewise. A percentage is null where the mean size is within the margin. Agreement between methods doesn't show that they're right.", "quantities": [{"quantity": "the reaction's enthalpy at 298 K, in kJ/mol", "methods_and_checks": ["Single points, in Gaussian bases, on PBE0-D3(BJ) structures, with shared vibrational and spin–orbit terms. CCSD(T) is in a triple-zeta basis, with MP2's correction to quadruple zeta. A member may never have been made. The check that follows covers only the members that are marked as within it. On 36 measured main-group bond enthalpies (nearly all to H, halogens or alkyls, and none of them to Ga or In), ωB97M-V is off by a mean of 10 kJ/mol (3.1%), and passes the marks that were set beforehand."], "members": [{"member": "Ga(NMe2)2(OiPr)", "ωB97M-V": 380.8, "PBE0-D3(BJ)": 362.0, "r²SCAN-D4": 351.9, "ωB97M(2)": 389.3, "CCSD(T)": 395.4}, {"member": "Ga(NMe2)(OiPr)2", "ωB97M-V": 375.2, "PBE0-D3(BJ)": 356.3, "r²SCAN-D4": 348.8, "ωB97M(2)": 383.4, "CCSD(T)": 390.9}], "agreement": {"margin": 4.0, "all methods": {"on_each_member's_sign": {"agree": 2, "disagree": 0}, "on_each_pair's_order": {"agree": 0, "disagree": 0, "too_close_to_tell": 1}}, "PBE0-D3(BJ) against ωB97M-V": {"on_each_member's_sign": {"agree": 2, "disagree": 0}, "on_each_pair's_order": {"agree": 1, "disagree": 0}, "mean_difference": -18.8, "mean_absolute_difference_as_percent_of_the_mean_size": 5.0, "mean_absolute_difference_in_changes_between_members_as_percent_of_their_mean_size": 1.8}, "r²SCAN-D4 against ωB97M-V": {"on_each_member's_sign": {"agree": 2, "disagree": 0}, "on_each_pair's_order": {"agree": 0, "disagree": 0, "too_close_to_tell": 1}, "mean_difference": -27.7, "mean_absolute_difference_as_percent_of_the_mean_size": 7.3, "mean_absolute_difference_in_changes_between_members_as_percent_of_their_mean_size": 44.6}, "ωB97M(2) against ωB97M-V": {"on_each_member's_sign": {"agree": 2, "disagree": 0}, "on_each_pair's_order": {"agree": 1, "disagree": 0}, "mean_difference": 8.35, "mean_absolute_difference_as_percent_of_the_mean_size": 2.2, "mean_absolute_difference_in_changes_between_members_as_percent_of_their_mean_size": 5.4}, "CCSD(T) against ωB97M-V": {"on_each_member's_sign": {"agree": 2, "disagree": 0}, "on_each_pair's_order": {"agree": 1, "disagree": 0}, "mean_difference": 15.1, "mean_absolute_difference_as_percent_of_the_mean_size": 4.0, "mean_absolute_difference_in_changes_between_members_as_percent_of_their_mean_size": 19.6}}}, {"quantity": "the length of the bond that breaks, in Å", "methods_and_checks": ["Relaxed in PBE0-D3(BJ), in the DFT code. On 33 measured gas-phase bond lengths, PBE0-D3(BJ) is off by a mean of 0.009 Å (0.5%), and passes the marks that were set beforehand."], "members": [{"member": "Ga(NMe2)2(OiPr)", "PBE0-D3(BJ)": 1.783}, {"member": "Ga(NMe2)(OiPr)2", "PBE0-D3(BJ)": 1.778}]}]}